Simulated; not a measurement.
{"formula": "AgCuCdSiSe4", "space_group": "I-4", "property": "Seebeck coefficient against doping and temperature", "of": {"carriers": "electrons"}, "method": {"name": "Boltzmann equation at a constant relaxation time, on r²SCAN's bands with spin–orbit coupling", "program": "The DFT code and BoltzTraP2 26.3.1", "known_error": "In our tests on 18 doped crystals with gaps under 1 eV in r²SCAN, it missed 76 measured coefficients by 24 μV/K in the median, and nine in ten by under 100."}, "notes": ["BoltzTraP2 interpolated the bands from 206 k-points that symmetry leaves distinct, and misses further points near the edges by about 1 meV.", "Each mass is that of one parabolic band with as many electrons and the same conductivity or Seebeck coefficient. Those are of the electrons alone, and count the undoped crystal's own among them.", "The values without an axis are for grains of all orientations side by side.", "While one sign of carrier conducts, the coefficient depends on how the relaxation time changes with energy, and not on its length. The second set of values has scattering in proportion to the density of states, which in doped crystals missed measurements by more, nearly always falling short, and sometimes had the wrong sign.", "Doping only moves the Fermi level in the static crystal's bands, which is crude at 10²¹ per cm³. Phonon drag and polarons are left out, and whether the crystal can be so doped or so heated isn't calculated.", "The remaining notes are on the crystal's structure and ground state.", "r²SCAN puts Cu's and Ag's filled d levels too high, so such a compound's gap is typically 0.6 to 1.1 eV too narrow, and can close."], "caution": "Some of these results are doubtful; see the notes after them.", "structure": {"cell": {"a": 5.832, "c": 11.269}, "sites": [["Ag", "2a", 0, 0, 0], ["Cu", "2b", 0, 0, 0.5], ["Cd", "2c", 0, 0.5, 0.25], ["Si", "2d", 0, 0.5, 0.75], ["Se", "8g", 0.2054, 0.2622, 0.6265]], "relaxed_in": "r²SCAN", "starting_structure": "a calculated one from the Open Quantum Materials Database"}, "values": {"net_doping_per_cm3": [1e+18, 1e+19, 1e+20, 1e+21], "seebeck_coefficient_microvolt_per_K": {"300 K": [-218, -76, -24, null], "600 K": [-311, -140, -48, null], "900 K": [-300, -189, -76, null]}, "seebeck_coefficient_with_scattering_by_density_of_states_microvolt_per_K": {"300 K": [-164, -37, -2, null], "600 K": [-248, -82, -5, null], "900 K": [-268, -121, -11, null]}, "seebeck_coefficient_by_axis_microvolt_per_K": {"a": {"300 K": [-218, -76, -24, null], "600 K": [-311, -140, -49, null], "900 K": [-299, -190, -77, null]}, "c": {"300 K": [-218, -76, -23, null], "600 K": [-311, -139, -46, null], "900 K": [-301, -188, -72, null]}}, "conductivity_over_relaxation_time_1e18_per_ohm_m_s": {"300 K": [0.23, 1.9, 12, null], "600 K": [0.2, 1.8, 12, null], "900 K": [0.27, 1.7, 11, null]}, "conductivity_over_relaxation_time_by_axis_1e18_per_ohm_m_s": {"a": {"300 K": [0.24, 2.0, 12, null], "600 K": [0.21, 1.9, 12, null], "900 K": [0.28, 1.7, 12, null]}, "c": {"300 K": [0.21, 1.8, 11, null], "600 K": [0.18, 1.6, 10, null], "900 K": [0.25, 1.5, 9.9, null]}}, "undoped_seebeck_coefficient_microvolt_per_K": {"600 K": -410, "900 K": -272}, "undoped_seebeck_coefficient_with_scattering_by_density_of_states_microvolt_per_K": {"600 K": -503, "900 K": -313}, "undoped_seebeck_coefficient_by_axis_microvolt_per_K": {"a": {"600 K": -410, "900 K": -270}, "c": {"600 K": -411, "900 K": -277}}, "undoped_conductivity_over_relaxation_time_1e18_per_ohm_m_s": {"600 K": 0.011, "900 K": 0.17}, "undoped_conductivity_over_relaxation_time_by_axis_1e18_per_ohm_m_s": {"a": {"600 K": 0.011, "900 K": 0.18}, "c": {"600 K": 0.0098, "900 K": 0.15}}, "undoped_carriers_of_each_sign_per_cm3": {"600 K": 4.7e+16, "900 K": 8.6e+17}, "fermi_level_above_the_conduction_band_bottom_eV": {"300 K": [0.01, 0.13, 0.46, null], "600 K": [-0.05, 0.11, 0.45, null], "900 K": [-0.11, 0.07, 0.43, null]}, "conductivity_mass_in_electron_masses": {"300 K": [0.12, 0.15, 0.24, null], "600 K": [0.14, 0.16, 0.24, null], "900 K": [0.16, 0.17, 0.25, null]}, "seebeck_mass_in_electron_masses": {"300 K": [0.11, 0.12, 0.17, null], "600 K": [0.12, 0.13, 0.17, null], "900 K": [0.13, 0.14, 0.19, null]}, "highest_power_factor_over_relaxation_time_1e10_W_per_m_K2_s": {"300 K": 1.3, "600 K": 3.5, "900 K": 6.7}, "doping_at_that_power_factor_per_cm3": {"300 K": 3e+18, "600 K": 1e+19, "900 K": 1e+20}, "seebeck_coefficient_at_that_power_factor_microvolt_per_K": {"300 K": -131, "600 K": -133, "900 K": -70}, "with_a_coefficient_of_at_least_100_microvolt_per_K": {"highest_power_factor_over_relaxation_time_1e10_W_per_m_K2_s": {"900 K": 6.5}, "doping_at_that_power_factor_per_cm3": {"900 K": 3e+19}, "seebeck_coefficient_at_that_power_factor_microvolt_per_K": {"900 K": -126}}, "gap_of_these_bands_eV": 0.62}, "ground_state": {"method": "r²SCAN", "program": "dft", "energy_above_hull_meV_per_atom": 12, "magnetic_order": "none"}, "notes_on_the_results": {"notes": ["The undoped crystal's own electrons and holes change the coefficient by 10 μV/K or more up to 10¹⁸ per cm³ at 900 K, and the second set's often at heavier doping and lower temperature too. Those values hang on the gap, and on giving electrons and holes the same relaxation time. r²SCAN usually makes a gap too narrow. HSE06 gives these bands a gap of 1.32 eV.", "The bands have a gap of 0.62 eV, against a gap of 0.66 eV without spin–orbit coupling.", "Within 0.3 eV of their bottom, the conduction bands have minima at Γ (one valley).", "The undoped values hang on the gap, and the coefficient above all on the assumption that electrons and holes have the same relaxation time. At 600 K they hold only for a perfect crystal, since a real one's defects can outnumber so few carriers. At 300 K the gap is too wide for the sums to give them.", "A null Seebeck coefficient at one doping is where the Fermi level would lie over 0.5 eV beyond the gap, which wasn't calculated.", "The highest power factor is sought among the dopings of 10¹⁷ to 10²¹ per cm³ that give the coefficient the carriers' own sign, and leave the Fermi level within 0.5 eV of the gap. At 900 K it is still rising at one of those limits. At 900 K its coefficient is under 100 μV/K in size, so the carriers' own conduction of heat would leave a poor thermoelectric."]}, "run_times": {"this_property": ["r²SCAN+SOC single point with band energies, 4 runs (8 atoms, 5×5×5 k-mesh): from 21 s (bands at 21 k-points) to 52 s (bands at 136 k-points) on 16 vCPUs (AMD EPYC), summing to 2.0 min.", "BoltzTraP2, band interpolation and Boltzmann transport (8 atoms, 10 bands, 206 irreducible k-points): 14 s on 4 vCPUs (AMD EPYC).", "BoltzTraP2, band interpolation and search for valleys (8 atoms, 10 bands, 206 irreducible k-points): 9 s on 4 vCPUs (AMD EPYC).", "Together these used 34 vCPU-minutes."]}}